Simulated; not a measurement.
{"formula": "MnFeP4O12", "space_group": "C2/c", "property": "phonon spectrum", "method": {"name": "harmonic phonons by finite displacements in r²SCAN+U", "program": "The DFT code for the forces and phonopy 4.13 for the interpolation, with our own scripts for the force constants and sums", "known_error": "In our tests of r²SCAN on magnetic insulators, mostly with a U, the highest optical frequency at Γ, without any longitudinal shift, was typically 1% from the measured one and at worst 35% (17 crystals), and the entropy, which lacks the spins' part, up to 22% too low (4)."}, "notes": ["The force constants are from frozen waves at 6 distinct wavevectors, on a superlattice that is at least 14 Å across.", "The LO–TO splitting is from Born charges and ε∞ found by perturbation theory with PBEsol+U, on the crystal as relaxed in PBEsol+U, with a U of 3.5 eV on Fe and 3.9 eV on Mn, so the longitudinal modes and the highest frequency are less sure than the rest.", "The optical frequencies at Γ are without the shift of the longitudinal modes.", "The sums over the modes are given whether or not the crystal survives to each temperature, and leave out anharmonicity, thermal expansion and the spins' part.", "An instability between the calculated wavevectors could be missed, as could a weak one to a uniform strain.", "The Debye temperature is that of a Debye spectrum with the same mean frequency, and can lie far from the usual one, which rests on the sound waves.", "The dispersion's lines are in the reciprocal axes of the conventional cell, and run from Γ up to the wave that doubles the primitive cell. A point with * is interpolated, which is least sure for the lowest branches, and can make a real mode imaginary. At ζ = 0 the longitudinal modes have their shift for that direction. Only the lowest and the highest modes are listed, and … stands for the rest.", "Wavevectors q are in the reciprocal axes of the conventional cell.", "The remaining notes are on the crystal's structure and ground state.", "In our tests on oxides, the gap in r²SCAN with a U missed measured ones by 0.5 eV on average, and was about as often too wide as too narrow.", "r²SCAN+U can choose the wrong magnetic order, or give one to a crystal that really has none."], "structure": {"cell": {"a": 12.066, "b": 8.459, "c": 10.008, "beta": 119.17}, "sites": [["Mn", "4e", 0, 0.5479, 0.25], ["Fe", "4c", 0.25, 0.25, 0], ["P", "8f", 0.0086, 0.232, 0.476], ["P", "8f", 0.194, 0.0043, 0.6977], ["O", "8f", 0.0393, 0.3722, 0.4135], ["O", "8f", 0.0471, 0.2538, 0.9193], ["O", "8f", 0.0826, 0.1183, 0.163], ["O", "8f", 0.1342, 0.1271, 0.5594], ["O", "8f", 0.2031, 0.4207, 0.8183], ["O", "8f", 0.2285, 0.0808, 0.8453]], "relaxed_in": "r²SCAN+U (U = 1.7 eV on Mn and 2.5 eV on Fe)", "starting_structure": "a guess, made by putting other elements into another crystal's structure, and relaxing or resizing it with learned potentials"}, "values": {"has_imaginary_modes": false, "highest_frequency_cm-1": 1364, "optical_frequencies_at_gamma_cm-1": [54, 62, 82, 84, 94, 102, 115, 118, 123, 127, 137, 140, 149, 152, 158, 159, 165, 177, 178, 179, 195, 200, 203, 203, 207, 210, 218, 220, 226, 237, 237, 252, 256, 268, 273, 291, 302, 310, 311, 321, 322, 328, 328, 333, 339, 367, 368, 375, 376, 386, 394, 395, 407, 420, 434, 444, 446, 455, 457, 490, 497, 499, 519, 519, 526, 529, 553, 558, 560, 571, 577, 592, 601, 653, 671, 704, 706, 724, 735, 777, 802, 908, 908, 992, 1008, 1018, 1025, 1046, 1053, 1063, 1071, 1092, 1107, 1109, 1111, 1132, 1154, 1255, 1261, 1261, 1269, 1273, 1296, 1312, 1319], "highest_longitudinal_frequency_at_gamma_cm-1": 1351, "frequencies_at_zone_boundary_cm-1": {"q = (1, 0, 0)": [25, 68, 69, 88, 90, 91, 93, 97, 102, 109, 110, 120, 128, 137, 138, 143, 147, 152, 167, 168, 170, 176, 186, 196, 196, 198, 205, 210, 216, 220, 223, 228, 235, 241, 243, 255, 275, 280, 283, 295, 298, 313, 325, 327, 329, 332, 333, 358, 360, 368, 380, 386, 387, 389, 393, 410, 424, 429, 444, 448, 448, 448, 489, 494, 503, 518, 523, 529, 541, 547, 557, 563, 571, 580, 594, 599, 662, 670, 707, 709, 720, 750, 775, 796, 908, 908, 987, 1005, 1033, 1044, 1054, 1064, 1070, 1101, 1101, 1110, 1111, 1122, 1123, 1152, 1250, 1255, 1266, 1272, 1279, 1284, 1303, 1364], "q = (1, 0, 1/2)": [52, 52, 66, 66, 88, 88, 107, 107, 116, 116, 121, 121, 127, 127, 142, 142, 154, 154, 157, 157, 175, 175, 176, 176, 204, 204, 211, 211, 215, 215, 223, 223, 241, 241, 254, 254, 267, 267, 291, 291, 310, 310, 325, 325, 330, 330, 342, 342, 369, 369, 378, 378, 390, 390, 398, 398, 427, 427, 447, 447, 449, 449, 504, 504, 513, 513, 520, 520, 539, 539, 558, 558, 577, 577, 596, 596, 662, 662, 709, 709, 732, 732, 789, 789, 908, 908, 1003, 1003, 1029, 1029, 1067, 1067, 1080, 1080, 1100, 1100, 1114, 1114, 1137, 1137, 1254, 1254, 1267, 1267, 1288, 1288, 1336, 1336], "q = (0, 0, 1/2)": [52, 52, 62, 62, 68, 68, 94, 94, 102, 102, 111, 111, 136, 136, 144, 144, 151, 151, 157, 157, 180, 180, 188, 188, 195, 195, 207, 207, 228, 228, 229, 229, 240, 240, 248, 248, 273, 273, 294, 294, 308, 308, 325, 325, 330, 330, 340, 340, 360, 360, 381, 381, 390, 390, 404, 404, 428, 428, 444, 444, 456, 456, 503, 503, 511, 511, 521, 521, 550, 550, 560, 560, 573, 573, 597, 597, 663, 663, 708, 708, 733, 733, 790, 790, 908, 908, 1013, 1013, 1026, 1026, 1053, 1053, 1068, 1068, 1106, 1106, 1109, 1109, 1145, 1145, 1257, 1257, 1271, 1271, 1298, 1298, 1328, 1328], "q = (1/2, 1/2, 0)": [56, 59, 65, 81, 82, 82, 89, 92, 96, 105, 118, 122, 124, 132, 144, 146, 149, 154, 158, 166, 170, 177, 184, 188, 194, 194, 202, 206, 218, 222, 223, 229, 241, 244, 245, 248, 267, 274, 292, 297, 304, 315, 319, 328, 328, 335, 340, 346, 368, 370, 378, 384, 391, 394, 396, 406, 422, 426, 446, 447, 447, 456, 493, 499, 508, 513, 519, 521, 546, 559, 562, 563, 573, 578, 596, 598, 656, 667, 702, 707, 722, 743, 788, 794, 908, 908, 993, 997, 1030, 1048, 1059, 1065, 1067, 1085, 1094, 1107, 1112, 1130, 1133, 1148, 1257, 1259, 1263, 1268, 1290, 1297, 1301, 1348], "q = (1/2, 1/2, 1/2)": [57, 58, 61, 72, 80, 86, 86, 92, 101, 103, 109, 121, 130, 134, 135, 143, 150, 154, 163, 167, 180, 181, 191, 191, 193, 204, 205, 208, 217, 218, 219, 225, 227, 238, 246, 256, 266, 273, 290, 303, 307, 313, 322, 330, 331, 334, 335, 342, 367, 376, 378, 383, 384, 388, 396, 399, 423, 426, 447, 448, 450, 456, 500, 503, 505, 510, 525, 530, 537, 551, 562, 562, 575, 575, 597, 598, 660, 661, 705, 708, 729, 737, 786, 792, 908, 908, 999, 1005, 1032, 1036, 1058, 1064, 1072, 1076, 1095, 1102, 1111, 1119, 1140, 1145, 1260, 1261, 1268, 1278, 1279, 1295, 1306, 1352]}, "dispersion_cm-1": {"(ζ, 0, 0)": {"ζ = 0": [0, 0, 0, 54, 62, 82, 85, 94, 102, 115, 118, 123, 127, 137, 140, 152, 158, "…", 1269, 1279, 1296, 1312, 1319], "ζ = 1/2*": [31, 43, 56, 57, 78, 82, 90, 98, 98, 107, 109, 122, 133, 140, 145, "…", 1277, 1279, 1286, 1299, 1350], "ζ = 1": [25, 68, 69, 88, 90, 91, 93, 97, 102, 109, 110, 120, 128, 137, 138, "…", 1272, 1279, 1284, 1303, 1364]}, "(0, ζ, 0)": {"ζ = 0": [0, 0, 0, 54, 62, 82, 84, 95, 102, 115, 119, 124, 127, 137, 140, 149, 152, "…", 1270, 1273, 1296, 1319, 1347], "ζ = 1/2*": [54, 62, 68, 79, 80, 82, 92, 98, 102, 110, 118, 122, 127, 136, 137, "…", 1269, 1277, 1298, 1306, 1354], "ζ = 1": [25, 68, 69, 88, 90, 91, 93, 97, 102, 109, 110, 120, 128, 137, 138, "…", 1272, 1279, 1284, 1303, 1364]}, "(0, 0, ζ)": {"ζ = 0": [0, 0, 0, 54, 62, 82, 85, 94, 102, 115, 118, 123, 127, 137, 140, 151, 154, "…", 1269, 1296, 1312, 1319, 1327], "ζ = 1/4*": [30, 40, 42, 60, 61, 84, 86, 90, 99, 106, 114, 125, 129, 137, 145, "…", 1271, 1296, 1305, 1324, 1328], "ζ = 1/2": [52, 52, 62, 62, 68, 68, 94, 94, 102, 102, 111, 111, 136, 136, 144, 144, 151, 151, 157, 157, 180, 180, 188, 188, 195, 195, 207, 207, 228, 228, "…", 1145, 1145, 1257, 1257, 1271, 1271, 1298, 1298, 1328, 1328]}}, "density_of_states": {"bin_width_cm-1": 100, "percent_of_modes": [8, 16, 13, 14, 8, 12, 2, 6, 0, 3, 7, 5, 6, 2]}, "mean_frequency_cm-1": 515, "mean_frequency_by_element_cm-1": {"Mn": 187, "Fe": 207, "P": 641, "O": 526}, "debye_temperature_of_the_mean_frequency_K": 988, "widest_gap_cm-1": 105, "branch_groups": [{"branches": 56, "range_cm-1": [0, 410], "kinetic_energy_percent": {"O": 66, "P": 13, "Mn": 10, "Fe": 10}}, {"branches": 2, "range_cm-1": [420, 434], "kinetic_energy_percent": {"O": 92}}, {"branches": 4, "range_cm-1": [443, 459], "kinetic_energy_percent": {"O": 57, "P": 41}}, {"branches": 12, "range_cm-1": [489, 580], "kinetic_energy_percent": {"O": 74, "P": 25}}, {"branches": 2, "range_cm-1": [592, 601], "kinetic_energy_percent": {"O": 83, "P": 16}}, {"branches": 2, "range_cm-1": [653, 671], "kinetic_energy_percent": {"O": 52, "P": 47}}, {"branches": 4, "range_cm-1": [702, 750], "kinetic_energy_percent": {"P": 56, "O": 44}}, {"branches": 2, "range_cm-1": [775, 802], "kinetic_energy_percent": {"P": 73, "O": 27}}, {"branches": 2, "range_cm-1": [907, 909], "kinetic_energy_percent": {"O": 87, "P": 13}}, {"branches": 14, "range_cm-1": [987, 1154], "kinetic_energy_percent": {"O": 77, "P": 23}}, {"branches": 8, "range_cm-1": [1250, 1364], "kinetic_energy_percent": {"O": 59, "P": 41}}], "zero_point_energy_meV_per_atom": 95.8, "vibrational_free_energy_meV_per_atom": {"50 K": 96, "100 K": 94, "200 K": 86, "298 K": 72, "600 K": -1, "1000 K": -149}, "vibrational_entropy_J_per_K_mol_atoms": {"50 K": 1.3, "100 K": 4.3, "200 K": 10.8, "298 K": 16.5, "600 K": 29.6, "1000 K": 41.0}, "isochoric_heat_capacity_J_per_K_mol_atoms": {"50 K": 2.6, "100 K": 6.6, "200 K": 12.4, "298 K": 15.9, "600 K": 21.2, "1000 K": 23.4}, "isochoric_specific_heat_at_298_K_J_per_g_K": 0.671, "mean_on_site_force_constant_N_per_m": {"Mn": 138, "Fe": 171, "P": 1034, "O": 391}, "rms_displacement_along_one_axis_at_298_K_Å": {"Mn": 0.093, "Fe": 0.086, "P": 0.084, "O": 0.12}, "rms_displacement_along_one_axis_at_0_K_Å": {"Mn": 0.045, "Fe": 0.043, "P": 0.042, "O": 0.062}, "rms_displacement_by_axis_at_298_K_Å": {"Mn": {"a": 0.094, "b": 0.083, "c": 0.104}, "Fe": {"a": 0.089, "b": 0.085, "c": 0.09}, "P": {"a": 0.085, "b": 0.08, "c": 0.095}, "O": {"a": 0.116, "b": 0.124, "c": 0.118}}}, "ground_state": {"method": "r²SCAN+U", "program": "dft", "energy_above_hull_meV_per_atom": 0, "magnetic_order": "antiferromagnetic"}, "notes_on_the_results": {"notes": ["The zone's boundary is listed only where a wave doubles the cell. The softest mode there has 82% of its kinetic energy on O. O moves furthest.", "The forces are those of its calculated antiferromagnetic order at 0 K."]}, "run_times": {"this_property": ["r²SCAN+U single point, 253 runs (spin-polarised): from 26 s (72 atoms, 16 k-points) to 5.7 min (144 atoms, 2×2×2 k-mesh) on 16 vCPUs, summing to 6.9 h.", "PBEsol+U single point, 3 runs (72 atoms, spin-polarised): from 11 s (18 k-points) to 56 s (48 k-points) on 16 vCPUs, summing to 85 s.", "PBEsol+U search for the lowest filling of the orbitals (72 atoms, 4 k-points, spin-polarised, light settings): 87 s on 16 vCPUs (Intel Xeon).", "PBEsol+U relaxation (72 atoms, 18 k-points, spin-polarised, 9 steps): 34 s on 16 vCPUs (AMD EPYC).", "PBEsol+U single point with band energies, 2 runs (72 atoms, 48 k-points, spin-polarised): 64 s (bands at 16 k-points) and 1.8 min (bands at 27 k-points) on 16 vCPUs (Intel Xeon).", "PBEsol+U DFPT permittivity and Born charges with their ground state (72 atoms, 18 k-points, further k-points of its own for the field's response, spin-polarised): 4.2 min on 16 vCPUs (AMD EPYC).", "phonopy, phonon spectrum and thermal properties from given force constants (36 atoms): 20 s on 4 vCPUs (AMD EPYC).", "phonopy, phonon density of states from given force constants (36 atoms): 19 s on 4 vCPUs (Intel Xeon).", "phonopy, phonon dispersion from given force constants (36 atoms): 2 s on 4 vCPUs (Intel Xeon).", "Together these used 114 vCPU-hours."]}}